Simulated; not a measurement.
{"formula": "K2NaNpCl6", "space_group": "P2_1/c", "property": "effective masses", "method": {"name": "r²SCAN+rVV10 without spin–orbit coupling or phonons, as the bare bands' conductivity masses, averaged over each edge's carriers at 300 K", "program": "The DFT code and BoltzTraP2 26.3.1"}, "notes": ["A carrier's mass is the harmonic mean over directions.", "The distance to the next band is the least at one k-point, among the states within 0.1 eV of the edge.", "A density-of-states mass is that of one band with both spins which would hold as many carriers.", "The moments are held in their order, which a real crystal may have lost at 300 K. Another order, even of nearly the same energy, can halve or double a heavy mass.", "Values are capped at 50 mₑ. A heavier mass is only rough, and the interpolation's noise can make it far too light.", "In reality an actinide's 5f bands are much changed by spin–orbit coupling and by correlation, which are left out, so the figures for any edge that is made of them are only a rough guide.", "Coordinates of k are in the reciprocal axes of the conventional cell.", "The remaining notes are on the crystal's structure and ground state.", "A partly filled 5f shell has several states in r²SCAN, and a calculation can end in one that is up to 0.1 eV per atom above the lowest, with another gap and another ranking of the magnetic orders.", "The ground state's moments on neptunium are the spins alone, without the orbital moments that spin–orbit coupling brings. The real moments on neptunium, and their order, may be quite different, or they may vanish.", "r²SCAN puts the filled 5f levels of neptunium too high and the empty ones too low, so the real gap may be much wider than r²SCAN's, as it was by 1.5 to 2 eV in our tests of three dioxides.", "With spin–orbit coupling a gap in r²SCAN+rVV10 is usually too narrow, so it needn't be nearer the real one than the gap without.", "r²SCAN+rVV10 can choose the wrong magnetic order, or give one to a crystal that really has none."], "caution": "Some of these results are doubtful; see the notes after them.", "structure": {"cell": {"a": 7.125, "b": 7.708, "c": 12.473, "beta": 123.74}, "sites": [["K", "4e", 0.2198, 0.0807, 0.7497], ["Na", "2a", 0, 0, 0], ["Np", "2d", 0.5, 0, 0.5], ["Cl", "4e", 0.1311, 0.1925, 0.4417], ["Cl", "4e", 0.2606, 0.6975, 0.4447], ["Cl", "4e", 0.364, 0.0391, 0.2491]], "relaxed_in": "r²SCAN+rVV10", "starting_structure": "a calculated one from the Alexandria database"}, "values": {"electron_mass_mₑ": "over 50", "electron_masses_by_direction_mₑ": {"at 12° from c": "over 50", "along b": "over 50", "at 12° from the normal to the bc plane": "over 50"}, "electron_density_of_states_mass_mₑ": 20, "effective_density_of_conduction_states_at_300_K_per_cm3": 2.2e+21, "conduction_bottom_at": "zone-boundary point k = (0.5, 0, 0)", "distance_to_the_next_conduction_band_of_its_spin_eV": 0.0, "distance_to_the_conduction_bottom_of_the_other_spin_eV": 0.77, "hole_mass_mₑ": "over 50", "hole_masses_by_direction_mₑ": {"along b": 39, "at 7° from a": "over 50", "at 7° from the normal to the ab plane": "over 50"}, "hole_density_of_states_mass_mₑ": 18, "effective_density_of_valence_states_at_300_K_per_cm3": 1.9e+21, "valence_top_at": "Γ", "distance_to_the_next_valence_band_of_its_spin_eV": 0.0, "distance_to_the_valence_top_of_the_other_spin_eV": "over 3"}, "ground_state": {"method": "r²SCAN+rVV10", "program": "dft", "energy_above_hull_meV_per_atom": 41, "magnetic_order": "ferromagnetic", "kind_of_order_is_decided_in_this_method": false}, "notes_on_the_results": {"notes": ["Electrons, whose edge lies at the zone-boundary point k = (0.5, 0, 0): 310 mₑ at 12° from c, 430 along b and 1000 at 12° from the normal to the bc plane, with a harmonic mean of 460. Their density-of-states mass, that of one band with both spins which would hold as many carriers as all their valleys do, is 19.8 mₑ. At the edge's own wavevector, the next band of its spin lies 0.03 eV higher. Among the states within 0.1 eV of the edge, that vertical distance falls to zero. The other spin's edge lies about 0.77 eV higher.", "The valence band comes within 0.02 eV of its top at the zone-boundary point k = (0.5, 0, 0) too.", "Holes, whose edge lies at Γ: 38.8 mₑ along b, 1400 at 7° from a and 3300 at 7° from the normal to the ab plane, with a harmonic mean of 110. Their band comes within 0.02 eV of that edge at the zone-boundary point k = (0.5, 0, 0), where the gap counts as direct. Their density-of-states mass, that of one band with both spins which would hold as many carriers as all their valleys do, is 17.7 mₑ. Two bands of one spin meet at the edge, to within 5 meV. The other spin's edge lies about 3.03 eV lower.", "The gap of these bands, 1.90 eV, is well under HSE06's, 3.82, so their edges may be other states than the real ones, or have other shapes.", "A check of the slopes at some points suggests that the interpolation makes the electrons about 12% too heavy.", "The remaining notes are on the crystal's structure and ground state.", "The magnetic order is undecided, since the lowest states are too close to rank with confidence. The spins lie 7.1 Å or more apart and hardly couple, so they would be paramagnetic at all but the lowest temperatures."], "on_the_method": {"known_error": "We have no test on magnets or on bands as narrow as its electrons' and holes', whose masses depend strongly on the functional, and whose real carriers often hop as small polarons."}}, "run_times": {"this_property": ["r²SCAN+rVV10 single point with band energies, 4 runs (20 atoms, 96 k-points, spin-polarised): from 1.9 min (bands at 32 k-points) to 5.4 min (bands at 320 k-points) on 16 vCPUs (Intel Xeon), summing to 15 min.", "BoltzTraP2, band interpolation and Boltzmann transport (20 atoms, 14 bands, 33 irreducible k-points): 6 s on 4 vCPUs (AMD EPYC).", "Together these used 4.1 vCPU-hours."]}}